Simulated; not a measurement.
{"formula": "La1.792Lu0.208O3", "space_group": "Ia-3", "property": "random alloy", "of": {"alloy": "(La1-xLux)2O3", "x": 0.104}, "method": {"name": "r²SCAN on a special quasirandom cell of 120 atoms, at 0 K and without the entropy of mixing; the gap is HSE06's without spin–orbit coupling, self-consistent on one k-point, plus what a dense mesh adds in the end members, and with degenerate band edges averaged", "program": "The DFT code, and icet 4.0 for the arrangement"}, "notes": ["In our tests two codes' mixing energies differed by up to 1.3 meV per atom, which here would be 0.03 eV in the interaction parameter.", "The distances are means over each shared site's 6 nearest atoms.", "Lu is spread evenly over 2 kinds of site, though real atoms may prefer one.", "The formation energy is relative to double hcp La, hcp Lu (ferromagnetic in r²SCAN, unlike the real metal; the moments lower it by about 25 meV per atom) and O₂ molecules.", "Our list of phases has no other structure of this formula, so none was compared."], "structure": {"cell": {"a": 11.27}, "sites": [[{"La": 0.896, "Lu": 0.104}, "8a", 0, 0, 0], [{"La": 0.896, "Lu": 0.104}, "24d", 0.2788, 0, 0.25], ["O", "48e", 0.1017, 0.1399, 0.6286]], "relaxed_in": "r²SCAN", "starting_structure": "one between the relaxed La2O3 and Lu2O3, both begun in the structure of La2O3, which is a calculated one from the Materials Project"}, "values": {"band_gap_eV": 4.88, "band_gap_with_spin_orbit_eV": 4.81, "gap_type": null, "bowing_at_this_x_eV": null, "end_members_gaps_in_this_structure_eV": {"La2O3": 4.92, "Lu2O3": 5.36}, "mixing_energy_meV_per_atom": 16.3, "interaction_parameter_eV_per_shared_site": 0.436, "formation_energy_eV_per_atom": -3.683, "density_g_per_cm3": 6.19, "volume_Å3_per_atom": 17.89, "volume_above_vegards_law_percent": -0.1, "mean_nearest_neighbour_distances_Å": {"La–O": 2.44, "Lu–O": 2.29}}, "ground_state": {"method": "r²SCAN", "program": "dft", "energy_above_hull_meV_per_atom": 21}, "notes_on_the_results": {"notes": ["The valence top has only 33% of its weight at H. So the gap is neither direct nor indirect, and may be that of an impurity level within La2O3's gap.", "The gap with spin–orbit coupling is HSE06's, less the 0.07 eV that the coupling takes from r²SCAN's gap in this cell.", "The bowing has no value, since a band edge is unlike the end members'. Taken as they stand, the gaps would give 1.16 eV.", "That figure is of the gap from H to Γ, which is 4.92 eV in La2O3 and 5.52 in Lu2O3.", "Among measured and predicted phases the hull is of La2O3 (P-3m1) and LaLuO3 (Pnma), and lies 5 meV per atom below the end members in this structure, from which the mixing energy is taken.", "The structure is the supercell's average, in La2O3's symmetry, and the atoms lie up to 0.23 Å from its sites. A learned potential took the relaxation's first steps, and DFT finished it."], "on_the_method": {"known_error": "In our tests on crystals other than halides to which it gave 4 to 6 eV, HSE06 missed 14 measured band gaps by 0.4 eV on average, nearly always too narrow, and 28 edges of absorption by as much, either way."}}, "run_times": {"this_property": ["The learned potential PET-MAD, first guess at the structure, which DFT may not use, 2 runs (40 atoms): 15 to 16 s each on 4 vCPUs (AMD EPYC).", "r²SCAN single point, 3 runs (40 atoms): from 11 s (4×4×4 k-mesh) to 14 s (5×5×5 k-mesh) on 16 vCPUs (AMD EPYC), summing to 37 s.", "r²SCAN single point, 3 runs (40 atoms): from 30 s (24 k-points) to 32 s (3×3×3 k-mesh, spin-polarised) on 4 vCPUs (AMD EPYC), summing to 92 s.", "r²SCAN relaxation, 3 runs: from 11 s (40 atoms, 3×3×3 k-mesh, 5 steps) to 3.1 min (120 atoms, 2×2×2 k-mesh, 6 steps) on 16 vCPUs (AMD EPYC), summing to 3.5 min.", "r²SCAN single point with band energies, 5 runs: from 12 s (40 atoms, 3×3×3 k-mesh, bands at 19 k-points) to 36 s (120 atoms, 1 k-point, bands at 2 k-points) on 16 vCPUs (AMD EPYC), summing to 1.7 min.", "r²SCAN single point with band energies, 3 runs (40 atoms, bands at 2 k-points): from 16 s (3×3×3 k-mesh) to 16 s (3 k-points) on 4 vCPUs (AMD EPYC), summing to 48 s.", "The learned potential PET-MAD, relaxations of the shaken end members, with the choice of their supercell (120 atoms): 77 s on 4 vCPUs (AMD EPYC).", "HSE06 single point with band energies, 3 runs (40 atoms, bands at 2 k-points): from 30 s (2×2×2 k-mesh) to 1.9 min (3 k-points) on 16 vCPUs (AMD EPYC), summing to 4.0 min.", "HSE06 single point with band energies (40 atoms, 3×3×3 k-mesh, bands at 2 k-points): 65 s on 32 vCPUs (AMD EPYC).", "icet and the learned potential PET-MAD, search for a special quasirandom structure, and its relaxation to start DFT from (120 atoms): 2.0 min on 4 vCPUs (AMD EPYC).", "r²SCAN+SOC single point with band energies, 3 runs (bands at 2 k-points): from 21 s (40 atoms, 3 k-points) to 2.9 min (120 atoms, 1 k-point) on 16 vCPUs (AMD EPYC), summing to 3.7 min.", "HSE06 single point with unfolded bands (120 atoms, 1 k-point, bands at 2 k-points): 23 min on 32 vCPUs (AMD EPYC).", "Together these used 17 vCPU-hours.", "Its runs, timed or not, include those on its pure end members."]}}